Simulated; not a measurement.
{"material": "amorphous Ta₀.₇La₀.₃O₁.₆N₀.₄ on 4H-SiC", "family": "amorphous insulators on GaN and silicon carbide", "design": {"channel": "4H-SiC", "host": "Ta", "guest": "La", "share": 0.3, "nitrogen": 0.2}, "what": "one periodic stack of amorphous Ta₀.₇La₀.₃O₁.₆N₀.₄ and 4H-SiC(0001), with two interfaces", "formula": "La9Ta21C120H24N14O57Si120", "method": "Quenched from the melt with the learned potential PET-MAD, and partly relaxed in r²SCAN with the channel's inner planes held. The barriers use this stack's line-up, HSE06 edges for the channel, and dielectric-dependent PBE0 edges for the vibrating glass. The channel is two mirrored halves, whose backs are capped with hydrogen and face each other across a gap.", "check_against_measurements": {"summary": "Barriers for holes were compared with 18 photoemission values from three groups, mostly of simple oxides on GaN. A change of insulator within one group's values was 0.63 eV off, against 1.03 eV for predicting no change, but among the metal oxides alone it was hardly better than predicting no change. Barriers for electrons failed the same check (1.6 eV off, no better than no change), and oxynitrides, the interface's own dipole and the other properties are unchecked.", "properties": {"barrier for holes": {"bar": "missed, with an error in a change of 0.63 eV, where 0.5 was allowed and predicting no change gives 1.03", "least_change_taken_as_resolved": "0.65 eV"}}, "failed": {"barrier for electrons": "an error in a change of 1.63 eV, against a bar of 0.50 and 1.60 for predicting no change"}}, "known_limit": "Against 12 measured cases on GaN and SiC, ten of this method's conduction edges were within about 0.8 eV, as often high as low. MgO's was about 3 eV too low, and that of an oxide of Al and Ti 1.5 eV too high. So a change in the barrier for electrons between insulators was no better than predicting none.", "caveats": ["By our own rule, a cell is partly crystallised if its cations' strongest Bragg peak is over half a perfect crystal's. Glassy ones have 0.15 to 0.4 of it, and some lie between.", "The hybrid's gaps of these glasses can miss those of real films by about 2 eV either way. Silica's is 9.9 eV against a measured 8.9 (Afanas'ev and Stesmans, 2000), and MgO's barriers on GaN are 2.3 eV for holes and 0.1 for electrons, against a measured 1.2 and 2.8 (Supardan and colleagues, 2019)."], "quench_ps": 13.8, "partly_crystallised": false, "strongest_bragg_peak_of_the_cations": 0.295, "barriers_ev": {"electrons": -0.348, "holes": 1.462}, "r2scan_gap_at_one_k_point_ev": 2.156, "largest_force_left_ev_angstrom": 0.039, "structure_from_learned_potential": {"lattice_angstrom": [[9.228, 5.328, 0.0], [-9.228, 5.328, 0.0], [0.0, 0.0, 44.201]], "sites_fractional": [["Si", 0.9996, 0.5039, 0.619], ["Si", 0.1633, 0.8363, 0.6192], ["Si", 0.998, 0.0045, 0.6209], ["Si", 0.1642, 0.3363, 0.6199], ["Si", 0.3269, 0.67, 0.6201], ["Si", 0.3304, 0.1701, 0.6201], ["Si", 0.4973, 0.5004, 0.6189], ["Si", 0.6623, 0.8358, 0.623], ["Si", 0.4949, 0.0023, 0.6216], ["Si", 0.6602, 0.3336, 0.6195], ["Si", 0.8314, 0.675, 0.6188], ["Si", 0.8332, 0.1714, 0.6206], ["C", 0.1634, 0.6701, 0.605], ["C", 0.3306, 0.0027, 0.606], ["C", 0.1645, 0.1704, 0.6061], ["C", 0.3307, 0.5033, 0.6062], ["C", 0.4968, 0.836, 0.6071], ["C", 0.4962, 0.3344, 0.6048], ["C", 0.6623, 0.6704, 0.606], ["C", 0.8293, 0.0021, 0.6072], ["C", 0.6642, 0.1674, 0.6068], ["C", 0.8305, 0.5024, 0.606], ["C", 0.9995, 0.839, 0.6053], ["C", 0.9983, 0.336, 0.6056], ["Si", 0.1662, 0.6675, 0.5626], ["Si", 0.333, 0.0004, 0.5632], ["Si", 0.1662, 0.1672, 0.5633], ["Si", 0.3328, 0.5005, 0.5631], ["Si", 0.4999, 0.834, 0.5638], ["Si", 0.4993, 0.3333, 0.5626], ["Si", 0.6657, 0.6676, 0.5632], ["Si", 0.8322, 0.0001, 0.5638], ["Si", 0.6662, 0.1663, 0.5635], ["Si", 0.8328, 0.5003, 0.5631], ["Si", 0.0001, 0.8346, 0.5629], ["Si", 0.9995, 0.3334, 0.5629], ["C", 0.1667, 0.5, 0.5489], ["C", 0.3333, 0.8333, 0.5489], ["C", 0.1667, 1.0, 0.5489], ["C", 0.3333, 0.3333, 0.5489], ["C", 0.5, 0.6667, 0.5489], ["C", 0.5, 0.1667, 0.5489], ["C", 0.6667, 0.5, 0.5489], ["C", 0.8333, 0.8333, 0.5489], ["C", 0.6667, 1.0, 0.5489], ["C", 0.8333, 0.3333, 0.5489], ["C", 0.0, 0.6667, 0.5489], ["C", 0.0, 0.1667, 0.5489], ["Si", 0.1667, 0.5, 0.5061], ["Si", 0.3333, 0.8333, 0.5061], ["Si", 0.1667, 1.0, 0.5061], ["Si", 0.3333, 0.3333, 0.5061], ["Si", 0.5, 0.6667, 0.5061], ["Si", 0.5, 0.1667, 0.5061], ["Si", 0.6667, 0.5, 0.5061], ["Si", 0.8333, 0.8333, 0.5061], ["Si", 0.6667, 1.0, 0.5061], ["Si", 0.8333, 0.3333, 0.5061], ["Si", 0.0, 0.6667, 0.5061], ["Si", 0.0, 0.1667, 0.5061], ["C", 0.1667, 0.6667, 0.4918], ["C", 0.3333, 0.0, 0.4918], ["C", 0.1667, 0.1667, 0.4918], ["C", 0.3333, 0.5, 0.4918], ["C", 0.5, 0.8333, 0.4918], ["C", 0.5, 0.3333, 0.4918], ["C", 0.6667, 0.6667, 0.4918], ["C", 0.8333, 0.0, 0.4918], ["C", 0.6667, 0.1667, 0.4918], ["C", 0.8333, 0.5, 0.4918], ["C", 0.0, 0.8333, 0.4918], ["C", 0.0, 0.3333, 0.4918], ["Si", 0.1667, 0.6667, 0.4491], ["Si", 0.3333, 0.0, 0.4491], ["Si", 0.1667, 0.1667, 0.4491], ["Si", 0.3333, 0.5, 0.4491], ["Si", 0.5, 0.8333, 0.4491], ["Si", 0.5, 0.3333, 0.4491], ["Si", 0.6667, 0.6667, 0.4491], ["Si", 0.8333, 0.0, 0.4491], ["Si", 0.6667, 0.1667, 0.4491], ["Si", 0.8333, 0.5, 0.4491], ["Si", 0.0, 0.8333, 0.4491], ["Si", 0.0, 0.3333, 0.4491], ["C", 1.0, 0.5, 0.435], ["C", 0.1667, 0.8333, 0.435], ["C", 0.0, 0.0, 0.435], ["C", 0.1667, 0.3333, 0.435], ["C", 0.3333, 0.6667, 0.435], ["C", 0.3333, 0.1667, 0.435], ["C", 0.5, 0.5, 0.435], ["C", 0.6667, 0.8333, 0.435], ["C", 0.5, 1.0, 0.435], ["C", 0.6667, 0.3333, 0.435], ["C", 0.8333, 0.6667, 0.435], ["C", 0.8333, 0.1667, 0.435], ["Si", 1.0, 0.5, 0.3921], ["Si", 0.1667, 0.8333, 0.3921], ["Si", 0.0, 0.0, 0.3921], ["Si", 0.1667, 0.3333, 0.3921], ["Si", 0.3333, 0.6667, 0.3921], ["Si", 0.3333, 0.1667, 0.3921], ["Si", 0.5, 0.5, 0.3921], ["Si", 0.6667, 0.8333, 0.3921], ["Si", 0.5, 1.0, 0.3921], ["Si", 0.6667, 0.3333, 0.3921], ["Si", 0.8333, 0.6667, 0.3921], ["Si", 0.8333, 0.1667, 0.3921], ["C", 0.1667, 0.6667, 0.3779], ["C", 0.3333, 0.0, 0.3779], ["C", 0.1667, 0.1667, 0.3779], ["C", 0.3333, 0.5, 0.3779], ["C", 0.5, 0.8333, 0.3779], ["C", 0.5, 0.3333, 0.3779], ["C", 0.6667, 0.6667, 0.3779], ["C", 0.8333, 0.0, 0.3779], ["C", 0.6667, 0.1667, 0.3779], ["C", 0.8333, 0.5, 0.3779], ["C", 0.0, 0.8333, 0.3779], ["C", 0.0, 0.3333, 0.3779], ["H", 0.1667, 0.6667, 0.3537], ["H", 0.3333, 0.0, 0.3537], ["H", 0.1667, 0.1667, 0.3537], ["H", 0.3333, 0.5, 0.3537], ["H", 0.5, 0.8333, 0.3537], ["H", 0.5, 0.3333, 0.3537], ["H", 0.6667, 0.6667, 0.3537], ["H", 0.8333, 0.0, 0.3537], ["H", 0.6667, 0.1667, 0.3537], ["H", 0.8333, 0.5, 0.3537], ["H", 0.0, 0.8333, 0.3537], ["H", 0.0, 0.3333, 0.3537], ["Si", 0.9999, 0.4988, 0.9998], ["Si", 0.1682, 0.8308, 0.9986], ["Si", 0.9991, 0.9996, 0.9993], ["Si", 0.1651, 0.3319, 0.0019], ["Si", 0.3346, 0.6618, 0.0003], ["Si", 0.339, 0.1737, 0.0001], ["Si", 0.5011, 0.5016, 0.0007], ["Si", 0.6658, 0.8334, 0.9999], ["Si", 0.4994, 0.9991, 0.9979], ["Si", 0.6673, 0.336, 0.0001], ["Si", 0.8339, 0.6688, 0.0001], ["Si", 0.8304, 0.1656, 0.0017], ["C", 0.1685, 0.6656, 0.0137], ["C", 0.3334, 0.0009, 0.0129], ["C", 0.1665, 0.1652, 0.0141], ["C", 0.3332, 0.497, 0.015], ["C", 0.4994, 0.8324, 0.0135], ["C", 0.5034, 0.3372, 0.0149], ["C", 0.6674, 0.6682, 0.0144], ["C", 0.8325, 0.999, 0.0143], ["C", 0.6645, 0.1671, 0.0137], ["C", 0.8344, 0.5021, 0.0137], ["C", 0.0021, 0.834, 0.0133], ["C", 0.9983, 0.3323, 0.015], ["Si", 0.1671, 0.6668, 0.0566], ["Si", 0.3333, 0.9999, 0.0562], ["Si", 0.1664, 0.1659, 0.0569], ["Si", 0.3333, 0.4995, 0.0574], ["Si", 0.4999, 0.8334, 0.0566], ["Si", 0.5007, 0.334, 0.0572], ["Si", 0.6669, 0.667, 0.0571], ["Si", 0.8331, 0.9995, 0.057], ["Si", 0.6658, 0.1666, 0.0567], ["Si", 0.8335, 0.5005, 0.0567], ["Si", 0.0007, 0.8337, 0.0565], ["Si", 0.9996, 0.3333, 0.0574], ["C", 0.1667, 0.5, 0.0711], ["C", 0.3333, 0.8333, 0.0711], ["C", 0.1667, 1.0, 0.0711], ["C", 0.3333, 0.3333, 0.0711], ["C", 0.5, 0.6667, 0.0711], ["C", 0.5, 0.1667, 0.0711], ["C", 0.6667, 0.5, 0.0711], ["C", 0.8333, 0.8333, 0.0711], ["C", 0.6667, 1.0, 0.0711], ["C", 0.8333, 0.3333, 0.0711], ["C", 0.0, 0.6667, 0.0711], ["C", 0.0, 0.1667, 0.0711], ["Si", 0.1667, 0.5, 0.1139], ["Si", 0.3333, 0.8333, 0.1139], ["Si", 0.1667, 1.0, 0.1139], ["Si", 0.3333, 0.3333, 0.1139], ["Si", 0.5, 0.6667, 0.1139], ["Si", 0.5, 0.1667, 0.1139], ["Si", 0.6667, 0.5, 0.1139], ["Si", 0.8333, 0.8333, 0.1139], ["Si", 0.6667, 1.0, 0.1139], ["Si", 0.8333, 0.3333, 0.1139], ["Si", 0.0, 0.6667, 0.1139], ["Si", 0.0, 0.1667, 0.1139], ["C", 0.1667, 0.6667, 0.1282], ["C", 0.3333, 0.0, 0.1282], ["C", 0.1667, 0.1667, 0.1282], ["C", 0.3333, 0.5, 0.1282], ["C", 0.5, 0.8333, 0.1282], ["C", 0.5, 0.3333, 0.1282], ["C", 0.6667, 0.6667, 0.1282], ["C", 0.8333, 0.0, 0.1282], ["C", 0.6667, 0.1667, 0.1282], ["C", 0.8333, 0.5, 0.1282], ["C", 0.0, 0.8333, 0.1282], ["C", 0.0, 0.3333, 0.1282], ["Si", 0.1667, 0.6667, 0.1709], ["Si", 0.3333, 0.0, 0.1709], ["Si", 0.1667, 0.1667, 0.1709], ["Si", 0.3333, 0.5, 0.1709], ["Si", 0.5, 0.8333, 0.1709], ["Si", 0.5, 0.3333, 0.1709], ["Si", 0.6667, 0.6667, 0.1709], ["Si", 0.8333, 0.0, 0.1709], ["Si", 0.6667, 0.1667, 0.1709], ["Si", 0.8333, 0.5, 0.1709], ["Si", 0.0, 0.8333, 0.1709], ["Si", 0.0, 0.3333, 0.1709], ["C", 1.0, 0.5, 0.185], ["C", 0.1667, 0.8333, 0.185], ["C", 0.0, 0.0, 0.185], ["C", 0.1667, 0.3333, 0.185], ["C", 0.3333, 0.6667, 0.185], ["C", 0.3333, 0.1667, 0.185], ["C", 0.5, 0.5, 0.185], ["C", 0.6667, 0.8333, 0.185], ["C", 0.5, 1.0, 0.185], ["C", 0.6667, 0.3333, 0.185], ["C", 0.8333, 0.6667, 0.185], ["C", 0.8333, 0.1667, 0.185], ["Si", 1.0, 0.5, 0.2279], ["Si", 0.1667, 0.8333, 0.2279], ["Si", 0.0, 0.0, 0.2279], ["Si", 0.1667, 0.3333, 0.2279], ["Si", 0.3333, 0.6667, 0.2279], ["Si", 0.3333, 0.1667, 0.2279], ["Si", 0.5, 0.5, 0.2279], ["Si", 0.6667, 0.8333, 0.2279], ["Si", 0.5, 1.0, 0.2279], ["Si", 0.6667, 0.3333, 0.2279], ["Si", 0.8333, 0.6667, 0.2279], ["Si", 0.8333, 0.1667, 0.2279], ["C", 0.1667, 0.6667, 0.2421], ["C", 0.3333, 0.0, 0.2421], ["C", 0.1667, 0.1667, 0.2421], ["C", 0.3333, 0.5, 0.2421], ["C", 0.5, 0.8333, 0.2421], ["C", 0.5, 0.3333, 0.2421], ["C", 0.6667, 0.6667, 0.2421], ["C", 0.8333, 0.0, 0.2421], ["C", 0.6667, 0.1667, 0.2421], ["C", 0.8333, 0.5, 0.2421], ["C", 0.0, 0.8333, 0.2421], ["C", 0.0, 0.3333, 0.2421], ["H", 0.1667, 0.6667, 0.2663], ["H", 0.3333, 0.0, 0.2663], ["H", 0.1667, 0.1667, 0.2663], ["H", 0.3333, 0.5, 0.2663], ["H", 0.5, 0.8333, 0.2663], ["H", 0.5, 0.3333, 0.2663], ["H", 0.6667, 0.6667, 0.2663], ["H", 0.8333, 0.0, 0.2663], ["H", 0.6667, 0.1667, 0.2663], ["H", 0.8333, 0.5, 0.2663], ["H", 0.0, 0.8333, 0.2663], ["H", 0.0, 0.3333, 0.2663], ["O", 0.8408, 0.0065, 0.9123], ["O", 0.8311, 0.6876, 0.9626], ["O", 0.2683, 0.4827, 0.9101], ["N", 0.5333, 0.9913, 0.7497], ["Ta", 0.3042, 0.0119, 0.6863], ["O", 0.9589, 0.2903, 0.909], ["O", 0.355, 0.1994, 0.9637], ["Ta", 0.6189, 0.8703, 0.7611], ["O", 0.0089, 0.188, 0.7955], ["N", 0.5908, 0.3935, 0.7616], ["Ta", 0.6237, 0.9781, 0.8305], ["O", 0.4861, 0.0068, 0.6587], ["N", 0.7353, 0.9108, 0.8012], ["O", 0.1516, 0.3396, 0.6574], ["O", 0.2745, 0.3939, 0.7718], ["O", 0.8002, 0.1378, 0.8617], ["O", 0.6203, 0.8572, 0.8611], ["La", 0.9121, 0.8748, 0.6976], ["O", 0.7267, 0.417, 0.8983], ["O", 0.4842, 0.155, 0.9132], ["N", 0.4599, 0.8564, 0.8044], ["Ta", 0.4658, 0.4919, 0.7617], ["O", 0.429, 0.759, 0.914], ["O", 0.0334, 0.6347, 0.8779], ["O", 0.1241, 0.1701, 0.9064], ["N", 0.679, 0.4971, 0.7062], ["N", 0.652, 0.3397, 0.6581], ["O", 0.9528, 0.8204, 0.9045], ["O", 0.3352, 0.2157, 0.8593], ["O", 0.1557, 0.9901, 0.7099], ["La", 0.6565, 0.0946, 0.6996], ["O", 0.1889, 0.7842, 0.7699], ["O", 0.469, 0.1659, 0.7081], ["O", 0.5506, 0.5795, 0.7982], ["N", 0.4177, 0.1125, 0.8018], ["La", 0.4626, 0.6478, 0.6912], ["O", 0.7473, 0.9427, 0.7282], ["O", 0.8743, 0.636, 0.7667], ["N", 0.8348, 0.6868, 0.657], ["Ta", 0.8226, 0.5202, 0.674], ["Ta", 0.9582, 0.1224, 0.8755], ["O", 0.4524, 0.412, 0.9094], ["Ta", 0.4915, 0.3406, 0.6856], ["O", 0.7986, 0.3382, 0.7675], ["O", 0.1069, 0.3044, 0.8587], ["O", 0.3077, 0.6668, 0.6569], ["O", 0.2241, 0.9397, 0.8813], ["O", 0.1744, 0.8735, 0.8285], ["La", 0.8574, 0.3931, 0.8545], ["N", 0.9848, 0.9985, 0.9596], ["N", 0.5017, 0.6806, 0.7456], ["O", 0.7072, 0.1754, 0.8135], ["Ta", 0.5779, 0.3433, 0.9253], ["O", 0.6477, 0.6944, 0.9125], ["O", 0.0134, 0.5452, 0.8084], ["O", 0.159, 0.5148, 0.7085], ["O", 0.8977, 0.7022, 0.8335], ["Ta", 0.6243, 0.2857, 0.7937], ["O", 0.8332, 0.1616, 0.9642], ["Ta", 0.0322, 0.802, 0.8663], ["O", 0.8491, 0.1908, 0.6586], ["O", 0.4864, 0.4852, 0.6563], ["Ta", 0.8239, 0.8246, 0.9362], ["O", 0.4091, 0.4166, 0.7144], ["O", 0.1669, 0.8209, 0.9613], ["O", 0.6682, 0.8285, 0.9621], ["Ta", 0.9434, 0.0011, 0.8069], ["La", 0.055, 0.3718, 0.7635], ["O", 0.6662, 0.3465, 0.9629], ["Ta", 0.9936, 0.1922, 0.9399], ["N", 0.3362, 0.1731, 0.659], ["La", 0.5952, 0.996, 0.9149], ["Ta", 0.3816, 0.9372, 0.7783], ["Ta", 0.4538, 0.6061, 0.9303], ["La", 0.1468, 0.6189, 0.9268], ["O", 0.9982, 0.2244, 0.7175], ["O", 0.5032, 0.5126, 0.9636], ["O", 0.8386, 0.3531, 0.7087], ["Ta", 0.0119, 0.3355, 0.6849], ["O", 0.1686, 0.8371, 0.6572], ["O", 0.3381, 0.6391, 0.9635], ["O", 0.0007, 0.4952, 0.9633], ["O", 0.0158, 0.9078, 0.7845], ["O", 0.5038, 0.9964, 0.9615], ["La", 0.6434, 0.6614, 0.8426], ["Ta", 0.2914, 0.363, 0.8779], ["O", 0.9973, 0.0077, 0.6572], ["O", 0.3109, 0.8398, 0.7048], ["Ta", 0.1431, 0.6708, 0.6891], ["O", 0.5004, 0.0397, 0.858], ["N", 0.9734, 0.6395, 0.7094], ["Ta", 0.0226, 0.716, 0.7958], ["O", 0.6711, 0.4041, 0.8269], ["O", 0.4031, 0.5137, 0.8544], ["La", 0.2202, 0.0247, 0.931], ["O", 0.1482, 0.322, 0.9645], ["Ta", 0.7857, 0.4753, 0.7393], ["N", 0.0042, 0.5108, 0.6584], ["O", 0.6539, 0.8326, 0.6602], ["N", 0.9747, 0.9824, 0.8505], ["Ta", 0.3444, 0.0556, 0.8446]]}, "structure_after_r2scan": {"lattice_angstrom": [[9.228, 5.328, 0.0], [-9.228, 5.328, 0.0], [0.0, 0.0, 44.201]], "sites_fractional": [["Si", 0.0012, 0.502, 0.6189], ["Si", 0.1643, 0.8344, 0.6189], ["Si", 0.9986, 0.0024, 0.6207], ["Si", 0.1654, 0.3343, 0.6195], ["Si", 0.3285, 0.6683, 0.6198], ["Si", 0.3312, 0.1676, 0.6201], ["Si", 0.4979, 0.4976, 0.6189], ["Si", 0.6626, 0.8335, 0.623], ["Si", 0.4963, 0.0003, 0.6212], ["Si", 0.6612, 0.3315, 0.6192], ["Si", 0.8325, 0.6737, 0.6191], ["Si", 0.8345, 0.1692, 0.6204], ["C", 0.1646, 0.6686, 0.6049], ["C", 0.3315, 0.0008, 0.6058], ["C", 0.1654, 0.1684, 0.606], ["C", 0.332, 0.5017, 0.6062], ["C", 0.4979, 0.8343, 0.607], ["C", 0.4969, 0.3324, 0.6047], ["C", 0.663, 0.6684, 0.6062], ["C", 0.8299, 1.0, 0.6071], ["C", 0.6657, 0.1659, 0.6067], ["C", 0.8318, 0.5014, 0.606], ["C", 0.0003, 0.8373, 0.6053], ["C", 0.9992, 0.3343, 0.6054], ["Si", 0.1664, 0.6671, 0.5626], ["Si", 0.3331, 0.0001, 0.5632], ["Si", 0.1665, 0.1668, 0.5633], ["Si", 0.3332, 0.5003, 0.5631], ["Si", 0.5, 0.8336, 0.5638], ["Si", 0.4993, 0.3329, 0.5626], ["Si", 0.6658, 0.6674, 0.5633], ["Si", 0.8321, 0.9996, 0.5638], ["Si", 0.6664, 0.166, 0.5634], ["Si", 0.8331, 0.5002, 0.5631], ["Si", 0.0003, 0.8343, 0.5629], ["Si", 0.9996, 0.3331, 0.5628], ["C", 0.1667, 0.5, 0.5489], ["C", 0.3333, 0.8333, 0.5489], ["C", 0.1667, 1.0, 0.5489], ["C", 0.3333, 0.3333, 0.5489], ["C", 0.5, 0.6667, 0.5489], ["C", 0.5, 0.1667, 0.5489], ["C", 0.6667, 0.5, 0.5489], ["C", 0.8333, 0.8333, 0.5489], ["C", 0.6667, 1.0, 0.5489], ["C", 0.8333, 0.3333, 0.5489], ["C", 0.0, 0.6667, 0.5489], ["C", 0.0, 0.1667, 0.5489], ["Si", 0.1667, 0.5, 0.5061], ["Si", 0.3333, 0.8333, 0.5061], ["Si", 0.1667, 1.0, 0.5061], ["Si", 0.3333, 0.3333, 0.5061], ["Si", 0.5, 0.6667, 0.5061], ["Si", 0.5, 0.1667, 0.5061], ["Si", 0.6667, 0.5, 0.5061], ["Si", 0.8333, 0.8333, 0.5061], ["Si", 0.6667, 1.0, 0.5061], ["Si", 0.8333, 0.3333, 0.5061], ["Si", 0.0, 0.6667, 0.5061], ["Si", 0.0, 0.1667, 0.5061], ["C", 0.1667, 0.6667, 0.4918], ["C", 0.3333, 0.0, 0.4918], ["C", 0.1667, 0.1667, 0.4918], ["C", 0.3333, 0.5, 0.4918], ["C", 0.5, 0.8333, 0.4918], ["C", 0.5, 0.3333, 0.4918], ["C", 0.6667, 0.6667, 0.4918], ["C", 0.8333, 0.0, 0.4918], ["C", 0.6667, 0.1667, 0.4918], ["C", 0.8333, 0.5, 0.4918], ["C", 0.0, 0.8333, 0.4918], ["C", 0.0, 0.3333, 0.4918], ["Si", 0.1667, 0.6667, 0.4491], ["Si", 0.3333, 0.0, 0.4491], ["Si", 0.1667, 0.1667, 0.4491], ["Si", 0.3333, 0.5, 0.4491], ["Si", 0.5, 0.8333, 0.4491], ["Si", 0.5, 0.3333, 0.4491], ["Si", 0.6667, 0.6667, 0.4491], ["Si", 0.8333, 0.0, 0.4491], ["Si", 0.6667, 0.1667, 0.4491], ["Si", 0.8333, 0.5, 0.4491], ["Si", 0.0, 0.8333, 0.4491], ["Si", 0.0, 0.3333, 0.4491], ["C", 1.0, 0.5, 0.435], ["C", 0.1667, 0.8333, 0.435], ["C", 0.0, 0.0, 0.435], ["C", 0.1667, 0.3333, 0.435], ["C", 0.3333, 0.6667, 0.435], ["C", 0.3333, 0.1667, 0.435], ["C", 0.5, 0.5, 0.435], ["C", 0.6667, 0.8333, 0.435], ["C", 0.5, 1.0, 0.435], ["C", 0.6667, 0.3333, 0.435], ["C", 0.8333, 0.6667, 0.435], ["C", 0.8333, 0.1667, 0.435], ["Si", 1.0, 0.5, 0.3921], ["Si", 0.1667, 0.8333, 0.3921], ["Si", 0.0, 0.0, 0.3921], ["Si", 0.1667, 0.3333, 0.3921], ["Si", 0.3333, 0.6667, 0.3921], ["Si", 0.3333, 0.1667, 0.3921], ["Si", 0.5, 0.5, 0.3921], ["Si", 0.6667, 0.8333, 0.3921], ["Si", 0.5, 1.0, 0.3921], ["Si", 0.6667, 0.3333, 0.3921], ["Si", 0.8333, 0.6667, 0.3921], ["Si", 0.8333, 0.1667, 0.3921], ["C", 0.1667, 0.6667, 0.3779], ["C", 0.3333, 0.0, 0.3779], ["C", 0.1667, 0.1667, 0.3779], ["C", 0.3333, 0.5, 0.3779], ["C", 0.5, 0.8333, 0.3779], ["C", 0.5, 0.3333, 0.3779], ["C", 0.6667, 0.6667, 0.3779], ["C", 0.8333, 0.0, 0.3779], ["C", 0.6667, 0.1667, 0.3779], ["C", 0.8333, 0.5, 0.3779], ["C", 0.0, 0.8333, 0.3779], ["C", 0.0, 0.3333, 0.3779], ["H", 0.1667, 0.6667, 0.3537], ["H", 0.3333, 0.0, 0.3537], ["H", 0.1667, 0.1667, 0.3537], ["H", 0.3333, 0.5, 0.3537], ["H", 0.5, 0.8333, 0.3537], ["H", 0.5, 0.3333, 0.3537], ["H", 0.6667, 0.6667, 0.3537], ["H", 0.8333, 0.0, 0.3537], ["H", 0.6667, 0.1667, 0.3537], ["H", 0.8333, 0.5, 0.3537], ["H", 0.0, 0.8333, 0.3537], ["H", 0.0, 0.3333, 0.3537], ["Si", 0.0004, 0.4968, 1.0], ["Si", 0.1687, 0.8274, 0.9987], ["Si", 0.0018, 0.9976, 0.9996], ["Si", 0.1668, 0.331, 0.0021], ["Si", 0.3365, 0.6604, 0.0001], ["Si", 0.3396, 0.1719, 0.0003], ["Si", 0.5022, 0.4997, 0.001], ["Si", 0.6683, 0.8321, 0.9995], ["Si", 0.4997, 0.9973, 0.9979], ["Si", 0.6689, 0.3345, 0.0001], ["Si", 0.8353, 0.6666, 0.0008], ["Si", 0.8328, 0.1639, 0.001], ["C", 0.1698, 0.6633, 0.0137], ["C", 0.334, 0.9989, 0.0129], ["C", 0.1681, 0.1646, 0.0143], ["C", 0.3344, 0.496, 0.0151], ["C", 0.5014, 0.8313, 0.0132], ["C", 0.5046, 0.3355, 0.0149], ["C", 0.6687, 0.6669, 0.0144], ["C", 0.8342, 0.9977, 0.0141], ["C", 0.6665, 0.1655, 0.0133], ["C", 0.8352, 0.5002, 0.014], ["C", 0.0034, 0.8319, 0.0137], ["C", 0.9992, 0.3306, 0.0149], ["Si", 0.1675, 0.6663, 0.0566], ["Si", 0.3333, 0.9995, 0.0562], ["Si", 0.1666, 0.1657, 0.057], ["Si", 0.3334, 0.4992, 0.0574], ["Si", 0.5002, 0.8331, 0.0564], ["Si", 0.5009, 0.3338, 0.0572], ["Si", 0.667, 0.6669, 0.057], ["Si", 0.8333, 0.9992, 0.0569], ["Si", 0.6662, 0.1663, 0.0565], ["Si", 0.8335, 0.5001, 0.0568], ["Si", 0.001, 0.8334, 0.0567], ["Si", 0.9996, 0.3329, 0.0573], ["C", 0.1667, 0.5, 0.0711], ["C", 0.3333, 0.8333, 0.0711], ["C", 0.1667, 1.0, 0.0711], ["C", 0.3333, 0.3333, 0.0711], ["C", 0.5, 0.6667, 0.0711], ["C", 0.5, 0.1667, 0.0711], ["C", 0.6667, 0.5, 0.0711], ["C", 0.8333, 0.8333, 0.0711], ["C", 0.6667, 1.0, 0.0711], ["C", 0.8333, 0.3333, 0.0711], ["C", 0.0, 0.6667, 0.0711], ["C", 0.0, 0.1667, 0.0711], ["Si", 0.1667, 0.5, 0.1139], ["Si", 0.3333, 0.8333, 0.1139], ["Si", 0.1667, 1.0, 0.1139], ["Si", 0.3333, 0.3333, 0.1139], ["Si", 0.5, 0.6667, 0.1139], ["Si", 0.5, 0.1667, 0.1139], ["Si", 0.6667, 0.5, 0.1139], ["Si", 0.8333, 0.8333, 0.1139], ["Si", 0.6667, 1.0, 0.1139], ["Si", 0.8333, 0.3333, 0.1139], ["Si", 0.0, 0.6667, 0.1139], ["Si", 0.0, 0.1667, 0.1139], ["C", 0.1667, 0.6667, 0.1282], ["C", 0.3333, 0.0, 0.1282], ["C", 0.1667, 0.1667, 0.1282], ["C", 0.3333, 0.5, 0.1282], ["C", 0.5, 0.8333, 0.1282], ["C", 0.5, 0.3333, 0.1282], ["C", 0.6667, 0.6667, 0.1282], ["C", 0.8333, 0.0, 0.1282], ["C", 0.6667, 0.1667, 0.1282], ["C", 0.8333, 0.5, 0.1282], ["C", 0.0, 0.8333, 0.1282], ["C", 0.0, 0.3333, 0.1282], ["Si", 0.1667, 0.6667, 0.1709], ["Si", 0.3333, 0.0, 0.1709], ["Si", 0.1667, 0.1667, 0.1709], ["Si", 0.3333, 0.5, 0.1709], ["Si", 0.5, 0.8333, 0.1709], ["Si", 0.5, 0.3333, 0.1709], ["Si", 0.6667, 0.6667, 0.1709], ["Si", 0.8333, 0.0, 0.1709], ["Si", 0.6667, 0.1667, 0.1709], ["Si", 0.8333, 0.5, 0.1709], ["Si", 0.0, 0.8333, 0.1709], ["Si", 0.0, 0.3333, 0.1709], ["C", 1.0, 0.5, 0.185], ["C", 0.1667, 0.8333, 0.185], ["C", 0.0, 0.0, 0.185], ["C", 0.1667, 0.3333, 0.185], ["C", 0.3333, 0.6667, 0.185], ["C", 0.3333, 0.1667, 0.185], ["C", 0.5, 0.5, 0.185], ["C", 0.6667, 0.8333, 0.185], ["C", 0.5, 1.0, 0.185], ["C", 0.6667, 0.3333, 0.185], ["C", 0.8333, 0.6667, 0.185], ["C", 0.8333, 0.1667, 0.185], ["Si", 1.0, 0.5, 0.2279], ["Si", 0.1667, 0.8333, 0.2279], ["Si", 0.0, 0.0, 0.2279], ["Si", 0.1667, 0.3333, 0.2279], ["Si", 0.3333, 0.6667, 0.2279], ["Si", 0.3333, 0.1667, 0.2279], ["Si", 0.5, 0.5, 0.2279], ["Si", 0.6667, 0.8333, 0.2279], ["Si", 0.5, 1.0, 0.2279], ["Si", 0.6667, 0.3333, 0.2279], ["Si", 0.8333, 0.6667, 0.2279], ["Si", 0.8333, 0.1667, 0.2279], ["C", 0.1667, 0.6667, 0.2421], ["C", 0.3333, 0.0, 0.2421], ["C", 0.1667, 0.1667, 0.2421], ["C", 0.3333, 0.5, 0.2421], ["C", 0.5, 0.8333, 0.2421], ["C", 0.5, 0.3333, 0.2421], ["C", 0.6667, 0.6667, 0.2421], ["C", 0.8333, 0.0, 0.2421], ["C", 0.6667, 0.1667, 0.2421], ["C", 0.8333, 0.5, 0.2421], ["C", 0.0, 0.8333, 0.2421], ["C", 0.0, 0.3333, 0.2421], ["H", 0.1667, 0.6667, 0.2663], ["H", 0.3333, 0.0, 0.2663], ["H", 0.1667, 0.1667, 0.2663], ["H", 0.3333, 0.5, 0.2663], ["H", 0.5, 0.8333, 0.2663], ["H", 0.5, 0.3333, 0.2663], ["H", 0.6667, 0.6667, 0.2663], ["H", 0.8333, 0.0, 0.2663], ["H", 0.6667, 0.1667, 0.2663], ["H", 0.8333, 0.5, 0.2663], ["H", 0.0, 0.8333, 0.2663], ["H", 0.0, 0.3333, 0.2663], ["O", 0.8543, 0.0001, 0.9119], ["O", 0.8347, 0.683, 0.9632], ["O", 0.2873, 0.4782, 0.909], ["N", 0.5331, 0.9683, 0.7478], ["Ta", 0.3047, 0.0049, 0.6864], ["O", 0.9726, 0.2868, 0.9084], ["O", 0.3544, 0.1956, 0.9639], ["Ta", 0.635, 0.8639, 0.7613], ["O", 0.0413, 0.174, 0.7941], ["N", 0.6032, 0.3792, 0.7622], ["Ta", 0.6493, 0.968, 0.8301], ["O", 0.4888, 0.0032, 0.6583], ["N", 0.7615, 0.9084, 0.8006], ["O", 0.1547, 0.3365, 0.657], ["O", 0.3003, 0.404, 0.7728], ["O", 0.8195, 0.1236, 0.8609], ["O", 0.6407, 0.842, 0.8596], ["La", 0.9129, 0.872, 0.6972], ["O", 0.7475, 0.4117, 0.897], ["O", 0.5026, 0.1515, 0.9127], ["N", 0.4868, 0.8463, 0.8028], ["Ta", 0.4883, 0.4873, 0.7607], ["O", 0.4406, 0.7579, 0.9141], ["O", 0.0505, 0.6238, 0.8789], ["O", 0.1371, 0.1633, 0.9072], ["N", 0.6843, 0.4855, 0.7069], ["N", 0.6554, 0.3365, 0.658], ["O", 0.9635, 0.8102, 0.9048], ["O", 0.3504, 0.2026, 0.8601], ["O", 0.1567, 0.9836, 0.71], ["La", 0.6576, 0.0821, 0.6986], ["O", 0.2044, 0.7581, 0.7715], ["O", 0.4709, 0.1582, 0.7079], ["O", 0.5835, 0.5828, 0.7962], ["N", 0.4333, 0.097, 0.8023], ["La", 0.4589, 0.6363, 0.6909], ["O", 0.7652, 0.9506, 0.7291], ["O", 0.8907, 0.613, 0.7685], ["N", 0.8378, 0.6823, 0.6573], ["Ta", 0.8251, 0.5158, 0.6741], ["Ta", 0.9764, 0.1076, 0.8751], ["O", 0.4707, 0.4054, 0.9083], ["Ta", 0.4956, 0.332, 0.6852], ["O", 0.806, 0.3183, 0.7657], ["O", 0.1226, 0.2899, 0.8582], ["O", 0.31, 0.6638, 0.6567], ["O", 0.2424, 0.9272, 0.8825], ["O", 0.1934, 0.8576, 0.8297], ["La", 0.8761, 0.3805, 0.854], ["N", 0.992, 0.9949, 0.9598], ["N", 0.5362, 0.6785, 0.7434], ["O", 0.7301, 0.1689, 0.8138], ["Ta", 0.5974, 0.3409, 0.9237], ["O", 0.6584, 0.6887, 0.9128], ["O", 0.027, 0.5219, 0.8096], ["O", 0.1663, 0.5118, 0.7077], ["O", 0.9168, 0.6862, 0.8346], ["Ta", 0.6369, 0.2703, 0.7937], ["O", 0.8389, 0.1572, 0.9633], ["Ta", 0.0508, 0.7915, 0.8676], ["O", 0.8513, 0.1862, 0.6584], ["O", 0.4883, 0.4796, 0.6564], ["Ta", 0.8364, 0.8208, 0.9363], ["O", 0.4181, 0.4093, 0.7152], ["O", 0.1675, 0.8143, 0.9615], ["O", 0.6746, 0.8272, 0.9614], ["Ta", 0.9675, 0.9874, 0.8063], ["La", 0.0724, 0.3604, 0.7648], ["O", 0.6715, 0.3453, 0.9629], ["Ta", 0.0034, 0.1874, 0.9396], ["N", 0.3385, 0.168, 0.6591], ["La", 0.6095, 0.991, 0.9172], ["Ta", 0.3949, 0.9201, 0.7788], ["Ta", 0.4657, 0.6056, 0.9304], ["La", 0.15, 0.6019, 0.9274], ["O", 0.0117, 0.2242, 0.7175], ["O", 0.5048, 0.5104, 0.9639], ["O", 0.8428, 0.342, 0.7072], ["Ta", 0.0161, 0.3307, 0.6849], ["O", 0.1698, 0.8329, 0.657], ["O", 0.3419, 0.6375, 0.9632], ["O", 0.9985, 0.49, 0.9635], ["O", 0.0327, 0.885, 0.7848], ["O", 0.5005, 0.9933, 0.9614], ["La", 0.661, 0.6431, 0.8421], ["Ta", 0.3085, 0.3525, 0.8773], ["O", 0.9981, 0.0048, 0.657], ["O", 0.3136, 0.835, 0.7044], ["Ta", 0.1456, 0.666, 0.6887], ["O", 0.5182, 0.0239, 0.8579], ["N", 0.9759, 0.6302, 0.7101], ["Ta", 0.0379, 0.6957, 0.797], ["O", 0.6847, 0.3908, 0.8267], ["O", 0.4169, 0.4965, 0.8521], ["La", 0.2379, 0.0181, 0.9318], ["O", 0.1518, 0.3221, 0.9645], ["Ta", 0.7975, 0.4616, 0.7386], ["N", 0.006, 0.5065, 0.6584], ["O", 0.6525, 0.8277, 0.6605], ["N", 0.9964, 0.9702, 0.8501], ["Ta", 0.3627, 0.0421, 0.8454]]}, "definitions": "The barrier for holes is the channel's valence edge less the insulator's, and that for electrons is the insulator's conduction edge less the channel's. By our own rule, the glass's valence edge passes over one filled level for every 20 anions, which in oxides usually puts it 0.2 to 0.7 eV under the highest, and with nitrogen can put it further. Its conduction edge passes over up to as many empty levels that are spread over fewer than ten atoms.", "run_times": ["r²SCAN and HSE06 on the channel's crystal (8 atoms): 8 s on 16 vCPUs (Intel Xeon).", "melt, quench and vibrations of the glass with PET-MAD, 6 runs (99 atoms): 1,516 to 1,708 s each on 4 vCPUs (AMD EPYC).", "r²SCAN relaxation of the glass in the DFT code, 6 runs (99 atoms): 224 to 492 s each on 16 vCPUs (AMD EPYC, Intel Xeon).", "levels of the glass in the DFT code, once with HSE06 and twice with dielectric-dependent PBE0, 6 runs (99 atoms): 242 to 679 s each on 16 vCPUs (AMD EPYC, Intel Xeon).", "melt and quench of the insulator on the channel with PET-MAD, 10 runs (269 atoms): 747 to 1,552 s each on 16 vCPUs (AMD EPYC, Intel Xeon).", "r²SCAN relaxation of the stack in the DFT code, 10 runs (365 atoms): 240 to 671 s each on 16 vCPUs (AMD EPYC, Intel Xeon)."]}